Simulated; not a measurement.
{"formula": "BaBi2O6", "space_group": "P-31m", "property": "refractive index and optical absorption", "method": {"name": "r²SCAN by independent particles, moved to HSE06's gap, without excitons, local fields, phonons or spin–orbit coupling", "program": "dft", "known_error": "In our tests on 54 crystals with direct gaps over 1.2 eV, it missed the refractive index measured below the gap by 3% on average, while Abbe numbers were about a quarter too high, and absorption near the edge was often only half the measured."}, "notes": ["If p, d or f levels of Bi form a band edge, spin–orbit coupling mixes them, which can brighten a weak or forbidden transition, though not one that parity forbids, and can shrink the spread between polarisations.", "The onsets share the error of HSE06's gap. In our tests on 150 semiconductors to which it gave 1 to 4 eV, HSE06 missed the measured gap by 0.3 eV on average, and was up to about 1 eV too narrow in ionic ones.", "The remaining notes are on the crystal's structure and ground state.", "The gap in r²SCAN is typically 20 to 30% too narrow, by our tests."], "caution": "The crystal's structure or ground state is in some doubt; see the notes after the results.", "structure": {"cell": {"a": 5.606, "c": 5.781}, "sites": [["Ba", "1a", 0, 0, 0], ["Bi", "2d", "1/3", "2/3", 0.5], ["O", "6k", 0.3804, 0, 0.295]], "relaxed_in": "r²SCAN", "starting_structure": "a calculated one, made by putting other elements into a structure from the Materials Project or the Crystallography Open Database and relaxing it with the learned potential PET-OMat"}, "values": {"refractive_index_at_long_wavelengths": 2.0, "electronic_permittivity": 3.98, "refractive_index_at_589_nm": 2.08, "refractive_index_at_589_nm_by_polarisation": {"across c": 2.1, "along c": 2.03}, "birefringence_at_long_wavelengths": 0.062, "birefringence_at_589_nm": 0.072, "abbe_number": 14, "onset_of_direct_absorption_at_1_per_μm_eV": 3.28, "onset_above_band_gap_eV": 0.46, "onset_of_direct_absorption_at_10_per_μm_eV": 3.57, "direct_absorption_at_589_nm_per_μm": 0, "efficiency_of_an_ideal_solar_cell_0.5_μm_thick_by_direct_absorption_percent": 2.9}, "ground_state": {"method": "r²SCAN", "program": "dft", "energy_above_hull_meV_per_atom": 0, "magnetic_order": "none"}, "notes_on_the_results": {"notes": ["Every transition is moved up by 0.86 eV, which makes the least direct gap 2.86 eV, as in HSE06. The band gap in HSE06 is 2.82 eV, and without phonons nothing is absorbed between the two.", "The transition across r²SCAN's least direct gap, at Γ, is weak: its Kane energy 2|p|²/m is 0.06 eV, as a mean over polarisations (0.10 across c and 0.00 along c). That is summed over the 2 transitions within about 0.03 eV of the lowest. The first transition at that point whose mean Kane energy is 1 eV or more lies 0.52 eV higher.", "Direct absorption that is under 1 per μm, but can still matter in a thick piece, begins at the least direct gap of 2.86 eV.", "Some polarisation reaches 1 per μm at 3.21 eV, and at 3.32 eV all of them do, a spread of 0.11 eV. By axis, it is first reached at 3.21 eV across c and 3.32 eV along c.", "Up to 10 eV, the mean ε₂, smoothed, has peaks of 3.5 at 4.4 eV, 2.5 at 6.3 eV, 2.8 at 7.4 eV and 6.1 at 8.5 eV.", "Sunlight (AM1.5G) offers 3.0 mA/cm² above the band gap of 2.82 eV, of which a film 500 nm thick on a mirror, with no reflection at its front, absorbs 1.3. With only the radiative loss of a perfect absorber with that gap, a film's efficiency would be 2.9%.", "The remaining notes are on the crystal's structure and ground state.", "Learned potentials relaxed some other structures of this formula and put them higher, and DFT didn't calculate them, so one may still be lower."]}, "run_times": {"this_property": ["HSE06 single point with band energies (9 atoms, 4×4×4 k-mesh, bands at 2 k-points): 31 s on 16 vCPUs (AMD EPYC).", "r²SCAN single point with independent-particle optics, 2 runs (9 atoms, 5×5×5 k-mesh): 9 s (1 k-point for the optics, 20 empty bands) and 5.5 min (37 empty bands) on 4 vCPUs (AMD EPYC).", "Together these used 31 vCPU-minutes."]}}